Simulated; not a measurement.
{"conductor": "Mo (bcc)", "boundary": "Σ9 (221)[1-10] symmetric tilt boundary", "disorientation_deg": 38.9, "guest": "Ni", "series": ["The resistance that guests add to the Σ9 (221)[1-10] symmetric tilt boundary of Mo (bcc)", "The resistance that Ni adds to conductors' grain boundaries"], "method": "Landauer transmission at zero bias between two semi-infinite perfect crystals, from plane-wave PAW DFT in our DFT code, in r²SCAN, PBEsol and LAK (the meta-GGA of Lebeda, Aschebrock and Kümmel), all on one structure. The junction's potential comes from a slab of 95 atoms, with about 15 Å or more of each crystal, k-points that span 38 Å or more, a Gaussian smearing of 0.1 eV and no search for lower electronic states. Each crystal's potential comes from a bulk run of its own. The plane waves fade out smoothly around 480 eV in r²SCAN, 360 eV in PBEsol and 570 eV in LAK. The conductance per area, G, is averaged over the electrons' energies at 300 K, with the atoms at rest, and is summed over 944 inequivalent k-points in r²SCAN, which the program refined. With G₁ and G₂ the perfect crystals' ballistic conductances, the specific resistance is 1/G − (1/G₁ + 1/G₂)/2, a formula that takes the arriving electrons' directions to be randomised. 1 fΩ m² is 10⁻¹⁵ Ω m². Those sizes and methods are of the cell with 3.36 guests per nm². The clean boundary has the same cutoffs, in its own repeat.", "structure_found_by": "The clean boundary is flat, ordered and at 0 K. 2,427 trials on interatomic potentials, ranked by the learned potential PET-MAD, proposed its forms. r²SCAN relaxed the best in a periodic bicrystal, whose boundaries are about 13 Å apart, and this is the lowest that ended soundly, or the simplest that ties with it. It was then set between two perfect crystals at r²SCAN's lattice, which were held at the offset of that bicrystal's grains, and r²SCAN relaxed the 20 Å between them again, in a slab with about 7 Å or more of each. At 1.12 guests per nm², a learned potential proposed the guest's sites, r²SCAN relaxed 7 of them, and the lowest sound one was taken. Each denser cell starts from that site in a smaller repeat, with no new search, so it needn't be the lowest form at its coverage, and whether it would form wasn't calculated. Every cell was relaxed as a bicrystal with guests at one of its two boundaries, whose grains could part and slide, and then between perfect crystals as the clean one was. The guests are an ordered array, and not a random one. The dilute guest had no moment over 0.1 μB, so no cell has spin.", "tests": "On 15 ordered grain boundaries in 11 conductors, 25 Å of each crystal in the slab changed the resistance by at most 0.5%. Relaxing a region about 10 Å thicker around each of those boundaries changed its resistance by at most 2%. As a second code, SIESTA with TBtrans repeated 200 of our smaller ordered boundaries in PBEsol, on the same structures and by the same formula. Of those, 95 had a guest, and 183 were drawn at random. It gave no result on 2 more. Our DFT code's whole resistance differed from SIESTA's by a median 1.3%, and by at most 20%. In seven null tests, in which the guest was the host's own atom in a shaken supercell, the resistance came within 1.5% of the clean boundary's, and our margin for a real change is twice that. Without the refined run, what the guests add in the main method moved by a median 0.2% of the clean boundary's resistance, and by at most 3%, in 51 cells of 19 cases. A null test at copper's coherent twin was then 3.6% off, so without that run the margin is 7% at a boundary that reflects under a tenth.", "lab_check": "We found no usable measurement of what a known amount of an impurity adds to a boundary's resistance. On elemental metals' clean boundaries this method missed its lab check, as in earlier studies, since real polycrystals resisted up to several times as much.", "the_dilute_site": {"about": "In r²SCAN, PBEsol and RPBE, on r²SCAN's structures, scaled to each method's lattice, at a fixed length and at 0 K. A negative energy favours the boundary over the guest's lowest site in the bulk. In 20 tests, twice the area moved such an energy by about 0.04 eV on average (3 to 6% of the mean size), and by 0.2 eV at most. The lab check above isn't of these energies.", "sort": "in place of Mo", "distance_from_the_boundary's_plane_A": 0.54, "segregation_energy_eV": {"r²SCAN": -2.02, "PBEsol": -1.88, "RPBE": -1.75}}, "by_coverage": [{"guests_per_nm2": 1.12, "guests'_spacing_along_their_rows_and_between_those_A": [9.5, 9.4], "doubts": ["Some of these results are doubtful; see the notes after them."], "results": {"r²SCAN": {"specific_resistance_fOhm_m2": 0.842, "conductance_per_fOhm_m2": 0.5959, "perfect_crystal's_ballistic_conductance_per_fOhm_m2": 1.2, "percent_of_channels_reflected": 50.2, "program's_estimate_of_the_k_sum's_error_in_the_conductance_percent": 0.8}, "PBEsol": {"specific_resistance_fOhm_m2": 0.805, "conductance_per_fOhm_m2": 0.6201, "perfect_crystal's_ballistic_conductance_per_fOhm_m2": 1.24, "percent_of_channels_reflected": 49.9, "program's_estimate_of_the_k_sum's_error_in_the_conductance_percent": 0.8}, "LAK": {"specific_resistance_fOhm_m2": 0.889, "conductance_per_fOhm_m2": 0.5691, "perfect_crystal's_ballistic_conductance_per_fOhm_m2": 1.15, "percent_of_channels_reflected": 50.6, "program's_estimate_of_the_k_sum's_error_in_the_conductance_percent": 0.7}}, "clean_boundary's_specific_resistance_fOhm_m2": {"r²SCAN": 0.894, "PBEsol": 0.846, "LAK": 0.944}, "added_resistance_fOhm_m2": {"r²SCAN": -0.052, "PBEsol": -0.041, "LAK": -0.056}, "added_as_percent_of_the_clean": {"r²SCAN": -6, "PBEsol": -5, "LAK": -6}, "agreement": "All 3 methods with a value have it lower the resistance, by 5% to 6%.", "in_r²SCAN": {"guest's_neighbours_within_1.25_times_its_shortest_bonds_A": {"Mo": [2.36, 2.39, 2.5, 2.69, 2.73, 2.73, 2.8, 2.8, 2.82, 2.82]}, "widening_over_the_clean_boundary_A": -0.07, "grains'_slide_from_the_start_A": 0.03, "largest_change_in_a_distance_under_3.5_A_from_the_start_A": 0.04, "guest's_Bader_charge_e": -0.72}, "notes_on_the_results": {"doubts": ["In r²SCAN and PBEsol and LAK this cell or the clean one lacks the second, refined self-consistent run, so their difference is less sure."]}}, {"guests_per_nm2": 3.36, "guests'_spacing_along_their_rows_and_between_those_A": [4.5, 6.7], "doubts": ["Some of these results are doubtful; see the notes after them."], "results": {"r²SCAN": {"specific_resistance_fOhm_m2": 0.952, "conductance_per_fOhm_m2": 0.5596, "perfect_crystal's_ballistic_conductance_per_fOhm_m2": 1.2, "percent_of_channels_reflected": 53.3, "program's_estimate_of_the_k_sum's_error_in_the_conductance_percent": 0.8}, "PBEsol": {"specific_resistance_fOhm_m2": 0.899, "conductance_per_fOhm_m2": 0.5855, "perfect_crystal's_ballistic_conductance_per_fOhm_m2": 1.24, "percent_of_channels_reflected": 52.7, "program's_estimate_of_the_k_sum's_error_in_the_conductance_percent": 0.8}, "LAK": {"specific_resistance_fOhm_m2": 1.02, "conductance_per_fOhm_m2": 0.5298, "perfect_crystal's_ballistic_conductance_per_fOhm_m2": 1.15, "percent_of_channels_reflected": 53.9, "program's_estimate_of_the_k_sum's_error_in_the_conductance_percent": 0.7}}, "clean_boundary's_specific_resistance_fOhm_m2": {"r²SCAN": 0.894, "PBEsol": 0.846, "LAK": 0.944}, "added_resistance_fOhm_m2": {"r²SCAN": 0.058, "PBEsol": 0.053, "LAK": 0.073}, "added_as_percent_of_the_clean": {"r²SCAN": 6, "PBEsol": 6, "LAK": 8}, "agreement": "All 3 methods with a value have it raise the resistance, by 6% to 8%.", "in_r²SCAN": {"guest's_neighbours_within_1.25_times_its_shortest_bonds_A": {"Mo": [2.36, 2.36, 2.54, 2.58, 2.73, 2.73, 2.8, 2.8, 2.81, 2.81]}, "widening_over_the_clean_boundary_A": -0.22, "grains'_slide_from_the_start_A": 0.19, "largest_change_in_a_distance_under_3.5_A_from_the_start_A": 0.24, "guest's_Bader_charge_e": -0.72}, "notes_on_the_results": {"doubts": ["In r²SCAN and PBEsol and LAK this cell or the clean one lacks the second, refined self-consistent run, so their difference is less sure."]}}], "the_boundary": {"about": "In r²SCAN, for the clean boundary in the periodic bicrystal. A bond joins atoms within 3.8 Å. An atom is disturbed if its neighbours lie, as a root mean square, over a tenth of the shortest bond from their places in either grain.", "lattice_constants_A": [3.151, 3.151, 3.151], "energy_J_m2": 2.258, "excess_volume_A3_per_A2": 0.25, "repeat's_area_A2": 29.8, "the_boundary's_plane_is": "no mirror or glide plane", "disturbed_atoms_per_nm2": 33.6, "net_bonds_missing_per_nm2": 13.4, "shortest_distances_A": {"bicrystal": {"Mo–Mo": 2.41}, "bulk": {"Mo–Mo": 2.73}}}, "structure_at_3.36_guests_per_nm2": {"guest's_place_among_the_atoms_between_counted_from_0": 18, "repeat_in_the_plane_A": [[4.4559, 0.0, 0.0], [2.2279, 6.6838, 0.0]], "lower_crystal": {"fills_the_heights_below_A": 3.03, "vectors_A": [[-4.4559, 0.0, 0.0], [-2.2279, -6.6838, 0.0], [-2.2279, -1.4853, 0.5251]], "atoms_A": [["Mo", 2.228, 1.377, 6.444]]}, "atoms_between_A": [["Mo", 4.456, 3.601, 3.293], ["Mo", 2.228, 2.122, 3.822], ["Mo", 4.456, 0.636, 4.34], ["Mo", 4.456, 5.839, 4.865], ["Mo", 2.228, 4.352, 5.39], ["Mo", 4.456, 2.866, 5.925], ["Mo", 2.228, 1.378, 6.431], ["Mo", 2.228, 6.577, 6.967], ["Mo", 4.456, 5.096, 7.489], ["Mo", 2.228, 3.602, 8.022], ["Mo", 4.456, 2.13, 8.527], ["Mo", 2.228, 0.628, 9.075], ["Mo", 2.228, 5.84, 9.578], ["Mo", 4.456, 4.353, 10.153], ["Mo", 2.228, 2.846, 10.653], ["Mo", 4.456, 1.423, 11.06], ["Mo", 4.456, 6.55, 11.765], ["Mo", 2.228, 5.067, 12.021], ["Ni", 4.456, 0.629, 13.285], ["Mo", 2.228, 2.205, 13.279], ["Mo", 4.456, 3.626, 13.511], ["Mo", 2.228, 5.09, 14.51], ["Mo", 4.456, 6.619, 14.843], ["Mo", 4.455, 1.468, 15.493], ["Mo", 2.228, 2.9, 15.917], ["Mo", 4.455, 4.4, 16.437], ["Mo", 2.228, 5.887, 17.001], ["Mo", 2.228, 0.678, 17.502], ["Mo", 4.455, 2.183, 18.047], ["Mo", 2.228, 3.658, 18.561], ["Mo", 4.455, 5.15, 19.09], ["Mo", 2.228, 6.637, 19.608], ["Mo", 2.228, 1.439, 20.142], ["Mo", 4.455, 2.92, 20.66], ["Mo", 2.228, 4.407, 21.189], ["Mo", 4.455, 5.89, 21.705], ["Mo", 4.455, 0.686, 22.235]], "upper_crystal": {"fills_the_heights_above_A": 22.497, "vectors_A": [[4.4559, 0.0, 0.0], [2.2279, 6.6838, 0.0], [2.2279, 1.4853, 0.5251]], "atoms_A": [["Mo", 4.455, 5.146, 19.084]]}}, "run_times": ["r²SCAN relaxation between two leads, in our DFT code (63 atoms): 13 s on one H200.", "r²SCAN relaxation of a bicrystal and its third vector, in our DFT code, 2 runs (144 atoms): 73 to 217 s each on 32 vCPUs (AMD EPYC).", "r²SCAN relaxation between two leads, in our DFT code, 2 runs (63 to 189 atoms): 14 to 32 s each on one H100.", "r²SCAN transmission in our DFT code (285 atoms): 752 s on one H100.", "PBEsol transmission in our DFT code, 2 runs (95 to 285 atoms): 1,531 to 7,373 s each on 32 vCPUs (AMD EPYC, AMD EPYC 9755).", "LAK transmission in our DFT code, 2 runs (95 to 285 atoms): 82 to 746 s each on one H100.", "r²SCAN transmission in our DFT code, 2 runs (95 atoms): 872 to 1,647 s each on 32 vCPUs (AMD EPYC 9755).", "PBEsol transmission in our DFT code (95 atoms): 66 s on one H100.", "r²SCAN relaxation of a bicrystal and its third vector, in our DFT code, 2 runs (48 atoms): 160 to 255 s each on 16 vCPUs (Intel Xeon).", "LAK transmission in our DFT code (95 atoms): 2,324 s on 32 vCPUs (AMD EPYC 9755)."]}